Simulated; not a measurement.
{"formula": "SrSbF5", "space_group": "Pbcm", "property": "orbital make-up of the electronic states", "method": {"name": "r²SCAN, with Löwdin's projections of the states", "program": "our DFT code", "known_error": "In our tests on 61 crystals, our DFT code and VASP agreed within 0.05 eV on a centre and 1 point on a share nine times in ten, but another choice of orbitals often changes a share by 10 to 60% of itself, and typically moves a centre by 0.1 eV, or by 0.3 for an early metal's d and 0.7 for a metal's p."}, "notes": ["Our DFT code projects the states on free atoms' orbitals, made orthogonal by Löwdin's method, and our own script averages over energy, so counts and shares are approximate.", "A shell's centre is the mean energy of the middle 80% of its filled states, over all its element's atoms, and its marks are the means around their 10% and 90% points. Its count includes its share of the bonds, so a formally empty shell has one too.", "What a shell has below the lowest energy that is counted, as in the 2s bands of N, O and F, is left out, so its count can be short.", "Energies are from the valence-band top, and states are counted down to −12 eV, or −17 for Sb 5s. A shell may have gaps between its marks, so its centre is a mean and needn't be a level. Weight in a distant band can pull a mark far out, and the centre too.", "The shares of the highest filled and the lowest empty state are means over any states that are degenerate with them. Those within 0.3 eV can differ, since a flatter band nearby can outweigh that state.", "The rest of the states lies in shells that aren't named, such as most elements' outer s, or in no orbital, as between the atoms. Most metals' empty p shells aren't projected on, so their neighbours' counts and shares take in part of that weight.", "The empty d shell of Sr is projected on for the shares, and not for the counts.", "The d shell of Sr is wide enough to take in part of the neighbours' states, so its weight in the filled states can be too high.", "These states are calculated without spin–orbit coupling, which would split Sb 5p.", "The remaining notes are on the crystal's structure and ground state.", "The gap of a halide in r²SCAN is typically 25 to 35% too narrow, by our tests."], "caution": "The crystal's structure or ground state is in some doubt; see the notes after the results.", "structure": {"cell": {"a": 4.403, "b": 8.801, "c": 11.179}, "sites": [["Sr", "4c", 0.013, 0.25, 0], ["Sb", "4d", 0.3922, 0.0541, 0.25], ["F", "4d", 0.0764, 0.2146, 0.25], ["F", "8e", 0.0897, 0.5117, 0.6129], ["F", "8e", 0.4743, 0.703, 0.1119]], "relaxed_in": "r²SCAN", "starting_structure": "a measured one from the Crystallography Open Database"}, "values": {"filled_shells": {"Sb 5s": {"electrons_per_atom": 1.6, "centre_eV": -4.99, "lower_mark_eV": -8.2, "upper_mark_eV": -0.2}, "Sb 5p": {"electrons_per_atom": 1.2, "centre_eV": -3.66, "lower_mark_eV": -5.2, "upper_mark_eV": -0.2}, "F 2p": {"electrons_per_atom": 5.7, "centre_eV": -3.24, "lower_mark_eV": -5.1, "upper_mark_eV": -2.1}}, "shares_within_0.3_eV_of_the_valence_band_top_percent": {"F 2p": 49, "Sb 5s": 32, "Sb 5p": 16, "Sr 4d": 2, "the rest": 2}, "shares_within_0.3_eV_of_the_conduction_band_bottom_percent": {"Sb 5p": 56, "Sr 4d": 11, "F 2p": 10, "Sb 5s": 1, "the rest": 22}, "shares_of_the_highest_filled_state_percent": {"F 2p": 49, "Sb 5s": 33, "Sb 5p": 17, "the rest": 1}, "shares_of_the_lowest_empty_state_percent": {"Sb 5p": 47, "Sr 4d": 13, "F 2p": 7, "the rest": 33}}, "ground_state": {"method": "r²SCAN", "program": "our DFT code", "energy_above_hull_meV_per_atom": 0, "magnetic_order": "none"}, "notes_on_the_results": {"notes": ["The remaining notes are on the crystal's structure and ground state.", "Learned potentials relaxed some other structures of this formula and put them higher, and DFT didn't calculate them, so one may still be lower."]}, "run_times": {"this_property": ["Our DFT code, r²SCAN single point with density of states, 2 runs (28 atoms, 54 k-points, 455-point k-mesh for the density of states): 38 to 39 s each on 16 vCPUs (AMD EPYC).", "Of these, the runs added for the analysis of the shells (methods run: r²SCAN) used 10 vCPU-minutes.", "Of these, the runs added for the analysis of the band edges (methods run: r²SCAN) used 10 vCPU-minutes.", "A calculation may also rest on runs that weren't added for it."]}}